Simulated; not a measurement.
{"formula": "CeAuZn", "space_group": "Pnma", "property": "electric field gradients and quadrupole couplings", "method": {"name": "r²SCAN", "program": "dft", "known_error": "These runs use the DFT code's usual PAW data, as the ground state did."}, "notes": ["The gradients are for atoms at rest. Vzz is the tensor's principal value of largest size. A coupling is the size of eQVzz/h, for the isotope's tabulated quadrupole moment Q (Stone, IAEA, INDC(NDS)-0833, 2021).", "Spin–orbit coupling is left out, which can move the gradients at and beside Ce and Au. In our tests it moved some heavy elements' by next to nothing, and Bi's in Bi₂Se₃ by over half.", "The gradients are those of the magnetic state, whose order, uneven filling of the orbitals or slight distortion can give a site a gradient or an asymmetry that the structure's symmetry forbids. Where it makes a site's atoms differ, the largest is given. An NQR line leaves out the hyperfine field of that order, which would split it.", "The remaining notes are on the crystal's structure and ground state.", "r²SCAN leaves the 4f electron of trivalent Ce at the Fermi level, which can make an insulator a metal. A partly filled 4f shell has several states in r²SCAN, and a calculation can end in one that is up to 0.1 eV per atom above the lowest.", "r²SCAN can give a metal moments that are too large, or that the real one lacks, and can choose the wrong order."], "caution": "Some of these results are doubtful; see the notes after them.", "structure": {"cell": {"a": 7.126, "b": 4.628, "c": 7.985}, "sites": [["Ce", "4c", 0.0074, 0.25, 0.2191], ["Au", "4c", 0.2785, 0.25, 0.9126], ["Zn", "4c", 0.1975, 0.25, 0.5812]], "relaxed_in": "r²SCAN", "starting_structure": "a calculated one from the Materials Project"}, "values": {"sites": {"Ce": {"Vzz_1e21_V_per_m2": null}, "Au": {"Vzz_1e21_V_per_m2": 34.8, "asymmetry": 0.01, "Vzz_axis": "at 86° to its shortest bond (to Zn)", "isotope": "197Au", "quadrupole_coupling_size_MHz": 460, "highest_NQR_line_MHz": 230}, "Zn": {"Vzz_1e21_V_per_m2": 6.99, "asymmetry": 0.02, "isotope": "67Zn", "quadrupole_coupling_size_MHz": 20.6, "highest_NQR_line_MHz": 6.18}}}, "ground_state": {"method": "r²SCAN", "program": "dft", "energy_above_hull_meV_per_atom": 0, "magnetic_order": "antiferromagnetic", "kind_of_order_is_decided_in_this_method": false}, "notes_on_the_results": {"notes": ["In 10²¹ V/m², Vzz comes out as +6.41 (asymmetry 0.24) at Ce. That isn't given as a value, since the f shell may be partly filled, and this calculation can't be relied on for which of its orbitals are filled.", "Among the atoms of Au, Vzz lies along 2 different directions.", "By Löwdin's projections in the DFT code, Au's d orbitals hold 9.61 electrons, and dxy + dx²−y² − (dxz + dyz)/2 − dz² is −0.01, with z along the axis of Vzz. These counts move charge from anions to cations, so they compare only between sites with like neighbours, and to about 0.03 electron. A positive imbalance makes Vzz more positive, but uneven p orbitals, which aren't counted, often outweigh it.", "The gradient at Au is less sure than the known error says. Those of linear gold(I) were 11 to 38% too small, and those of square-planar gold(III) up to 1.9 mm/s off, most of all where the measured one is near zero.", "At Zn, a coarser mesh of k-points may change the gradient by up to a quarter, or by 0.04 × 10²¹ V/m² where it is small.", "The remaining notes are on the crystal's structure and ground state.", "Learned potentials relaxed some other structures of this formula and put them higher, and DFT didn't calculate them, so one may still be lower.", "The magnetic order is undecided, since the lowest states are too close to rank with confidence."]}, "run_times": {"this_property": ["r²SCAN single point with electric field gradients (12 atoms, 672 k-points, spin-polarised): 3.8 min on 16 vCPUs (Intel Xeon).", "r²SCAN single point with electric field gradients on a coarser k-mesh as a check (12 atoms, 350 k-points, spin-polarised): 16 min on 4 vCPUs (Intel Xeon).", "r²SCAN single point (12 atoms, 360 k-points, spin-polarised): 5.2 min on 16 vCPUs (AMD EPYC).", "Together these used 3.5 vCPU-hours."]}}